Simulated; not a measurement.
{"formula": "Ca2TaWN5", "space_group": "Cmc2_1", "property": "Pockels effect", "method": {"name": "r²SCAN perturbation theory for χ⁽²⁾, the Raman tensors, the Born charges and the vibrations at Γ, in a clamped cell at 0 K and at low optical frequency", "program": "The DFT code, with our own scripts for combining those by Veithen, Gonze and Ghosez's formula", "known_error": "In our tests on ten bulk crystals with gaps over 1.5 eV in r²SCAN, a main entry was typically 16% from the measured one and 0.6 to 1.3 times it, but three or four times off against films of AlN and GaN, and other entries were rougher."}, "notes": ["r is in Voigt's notation, with x, y and z along a, b and c. Symmetry gives the entries that aren't listed, and all change sign in the inverted crystal.", "Each largest value is over all polarisations of the light and directions of the field. The field's sense, which isn't given, is the one that makes r positive, and its parts' signs follow that.", "A field E changes the refractive index n by −n³rE/2.", "The values leave out spin–orbit coupling.", "The remaining notes are on the crystal's structure and ground state.", "The gap in r²SCAN is typically 20 to 30% too narrow, by our tests."], "values": {"largest_r_pm_per_V": 4.02, "largest_n3r_pm_per_V": 64.9, "largest_n3r_over_the_permittivity_along_the_field_pm_per_V": 4.0, "of_the_largest_r": {"light_polarised": "at θ = 35° from z and φ = 0° from x", "field": "at θ = 50° from z and φ = 180° from x", "electrons_part_pm_per_V": 1.53, "ions_part_pm_per_V": 2.49, "clamped_permittivity_along_the_field": 41.3, "vibrations_that_give_most": [{"frequency_cm-1": 79, "part_pm_per_V": 0.91, "kinetic_energy": "51% on Ta, 25% on W and 16% on Ca"}, {"frequency_cm-1": 226, "part_pm_per_V": 0.51, "kinetic_energy": "85% on N and 10% on W"}, {"frequency_cm-1": 328, "part_pm_per_V": 0.48, "kinetic_energy": "89% on N"}]}, "of_the_largest_n3r": {"light_polarised": "at θ = 50° from z and φ = 0° from x", "field": "at θ = 61° from z and φ = 180° from x", "refractive_index": 2.593, "r_pm_per_V": 3.72, "electrons_part_pm_per_V": 1.4, "ions_part_pm_per_V": 2.32, "vibrations_that_give_most": [{"frequency_cm-1": 79, "part_pm_per_V": 0.7, "kinetic_energy": "51% on Ta, 25% on W and 16% on Ca"}, {"frequency_cm-1": 226, "part_pm_per_V": 0.61, "kinetic_energy": "85% on N and 10% on W"}]}, "of_the_largest_n3r_over_the_permittivity": {"light_polarised": "along b", "field": "along c", "refractive_index": 2.7, "r_pm_per_V": 2.92, "electrons_part_pm_per_V": -0.1, "ions_part_pm_per_V": 3.02, "clamped_permittivity_along_the_field": 14.4, "vibrations_that_give_most": [{"frequency_cm-1": 79, "part_pm_per_V": 2.13, "kinetic_energy": "51% on Ta, 25% on W and 16% on Ca"}, {"frequency_cm-1": 205, "part_pm_per_V": 1.36, "kinetic_energy": "65% on Ca, 16% on W and 11% on Ta"}]}, "r_pm_per_V": {"r33": -3.53, "r51": 3.3, "r23": -2.92, "r42": 1.16, "r13": -0.57}, "electrons_parts_pm_per_V": {"r33": -1.27, "r51": 1.69, "r23": 0.1, "r42": 0.14, "r13": 1.1}, "ions_parts_pm_per_V": {"r33": -2.26, "r51": 1.61, "r23": -3.02, "r42": 1.02, "r13": -1.68}, "refractive_indices_for_light_polarised": {"along a": 2.864, "along b": 2.7, "along c": 2.317}}, "structure": {"cell": {"a": 3.286, "b": 13.36, "c": 10.987}, "sites": [["Ca", "4a", 0, 0.0917, 0], ["Ca", "4a", 0, 0.1481, 0.3468], ["Ta", "4a", 0, 0.2284, 0.6222], ["W", "4a", 0, 0.4517, 0.2266], ["N", "4a", 0, 0.0478, 0.6367], ["N", "4a", 0, 0.2754, 0.0108], ["N", "4a", 0, 0.3138, 0.2584], ["N", "4a", 0, 0.3655, 0.6622], ["N", "4a", 0, 0.4941, 0.8765]], "relaxed_in": "r²SCAN", "starting_structure": "a calculated one from the Alexandria database"}, "ground_state": {"method": "r²SCAN", "program": "dft", "energy_above_hull_meV_per_atom": 62, "magnetic_order": "none"}, "notes_on_the_results": {"notes": ["The electrons' response keeps r²SCAN's own gap, which is about 2.0 eV on its k-mesh, though a mesh can miss the band edges. The cell is clamped, as above its acoustic resonances, so the part that a piezoelectric strain adds is left out."]}, "run_times": {"this_property": ["r²SCAN DFPT Raman tensors and χ⁽²⁾ with their ground state (18 atoms, 147 k-points, 243-point k-mesh for the density and further k-points of its own for the field's response): 2.3 min on 16 vCPUs (AMD EPYC).", "r²SCAN DFPT Γ-point phonons, permittivity and Born charges with their ground state (18 atoms, 80 k-points, further k-points of its own for the field's response): 88 s on 16 vCPUs (Intel Xeon).", "Together these used 61 vCPU-minutes."]}}